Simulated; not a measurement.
{"formula": "In4Ga3Sn", "space_group": "Pc", "property": "Bader charges", "method": {"name": "r²SCAN, with Bader's analysis of the density", "program": "our DFT code", "known_error": "In our tests on over 100 crystals, our DFT code's and VASP's mean charges of an element differed by 0.01 e in the median, and by about 0.3 e at most, in perchlorates, where our DFT code's match a calculation with all the electrons."}, "notes": ["Sites are numbered by element in the order of the structure's list, and are given only where an element's atoms differ by 0.05 e or more.", "A Bader charge is not an oxidation state: in a salt it's usually smaller, and in an alloy it also counts how the atoms share the space.", "Our own script averages the atoms' charges, and gives any maximum of the density on a bond between two like atoms of a non-metal or metalloid to those atoms.", "Electrons between the atoms, as in an electride, count as an atom's unless the density has a maximum there.", "The values leave out spin–orbit coupling.", "The remaining notes are on the crystal's structure and ground state.", "r²SCAN puts grey tin, the reference for Sn, about 0.1 eV per atom too far below white tin, the metal (against the real difference in Mehl et al., arXiv:2010.07168). So a metal's formation energy can be about 0.1 eV too high for each Sn atom, as our fit to measured intermetallics also finds, with a wide scatter. That changes its energy above the hull only where elemental Sn is a competing phase."], "caution": "The crystal's structure or ground state is in some doubt; see the notes after the results.", "structure": {"cell": {"a": 6.521, "b": 6.444, "c": 10.913, "beta": 123.54}, "sites": [["In", "2a", 0, -0.0034, 0], ["In", "2a", -0.018, 0.3459, 0.2055], ["In", "2a", 0.2973, 0.2226, 0.839], ["In", "2a", 0.3057, 0.6031, 0.05], ["Ga", "2a", 0.4953, 0.1889, 0.3954], ["Ga", "2a", 0.508, 0.1893, 0.1593], ["Ga", "2a", 0.786, 0.1258, 0.6832], ["Sn", "2a", 0.7468, 0.45, 0.8724]], "relaxed_in": "r²SCAN", "starting_structure": "a calculated one from the Alexandria database"}, "values": {"mean_charges_e": {"In": 0.15, "Ga": -0.16, "Sn": -0.14}, "charges_of_unlike_sites_e": {"In1": 0.2, "In2": 0.15, "In3": 0.15, "In4": 0.11, "Ga1": -0.19, "Ga2": -0.14, "Ga3": -0.13}, "mean_basin_volumes_Å3": {"In": 25.1, "Ga": 21.0, "Sn": 27.6}}, "ground_state": {"method": "r²SCAN", "program": "our DFT code", "energy_above_hull_meV_per_atom": 73, "magnetic_order": "none"}, "notes_on_the_results": {"notes": ["The remaining notes are on the crystal's structure and ground state.", "The crystal's relaxation moved far from the starting structure."]}, "run_times": {"this_property": ["Our DFT code, r²SCAN single point with Bader charges (16 atoms, 240 k-points): 41 s on 16 vCPUs (AMD EPYC)."]}}